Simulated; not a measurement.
{"formula": "NH4NiMoSe4", "space_group": "P1", "property": "refractive index and optical absorption", "method": {"name": "r²SCAN+rVV10 by independent particles, moved to HSE06's gap, without excitons, local fields, phonons or spin–orbit coupling", "program": "dft", "known_error": "We have no test on magnets, and in our tests on 54 other crystals with direct gaps over 1.2 eV, it missed the refractive index measured below the gap by 3% on average."}, "notes": ["HSE06 can open a false gap in a magnetic chalcogenide, pnictide or intermetallic compound of V, Cr, Fe, Co or Ni that is really a metal, or make a real gap far too wide: in one of our tests three times the measured one.", "The onsets share the error of HSE06's gap. In our tests on 44 magnetic insulators of 3d metals, HSE06 missed the measured gap, mostly an edge of absorption, by 0.7 eV on average, and was usually too wide.", "The remaining notes are on the crystal's structure and ground state.", "r²SCAN's large moments can open a gap in a chalcogenide or pnictide of Fe, Co or Ni that is really a metal, as FeSe is, though a real gap may also be over twice as wide.", "r²SCAN+rVV10 can choose the wrong magnetic order, or give one to a crystal that really has none."], "caution": "Some of these results are doubtful; see the notes after them.", "values": {"refractive_index_at_long_wavelengths": 3.06, "electronic_permittivity": 9.35, "refractive_index_at_589_nm": 2.63, "refractive_index_at_589_nm_by_polarisation": {"at 38° from b": 2.48, "nearly perpendicular to the ab plane": 2.5, "at 13° from a": 2.98}, "birefringence_at_long_wavelengths": 0.548, "birefringence_at_589_nm": 0.504, "abbe_number": null, "onset_of_direct_absorption_at_1_per_μm_eV": 1.44, "onset_above_band_gap_eV": 0.1, "onset_of_direct_absorption_at_10_per_μm_eV": 1.45, "direct_absorption_at_589_nm_per_μm": 17, "efficiency_of_an_ideal_solar_cell_0.5_μm_thick_by_direct_absorption_percent": 30.1}, "structure": {"cell": {"a": 5.501, "b": 6.348, "c": 6.508, "alpha": 77.09, "beta": 64.91, "gamma": 64.73}, "sites": [["N", "1a", 0, 0, 0], ["H", "1a", 0.0599, 0.0344, 0.826], ["H", "1a", 0.1809, 0.9051, 0.039], ["H", "1a", 0.8696, 0.9053, 0.056], ["H", "1a", 0.8896, 0.1561, 0.0788], ["Ni", "1a", 0.2614, 0.4967, 0.5003], ["Mo", "1a", 0.7547, 0.4964, 0.4986], ["Se", "1a", 0.2018, 0.1807, 0.4242], ["Se", "1a", 0.396, 0.4011, 0.8116], ["Se", "1a", 0.6178, 0.5912, 0.1816], ["Se", "1a", 0.8132, 0.8095, 0.5763]], "relaxed_in": "r²SCAN+rVV10", "starting_structure": "a calculated one from the Alexandria database"}, "ground_state": {"method": "r²SCAN+rVV10", "program": "dft", "energy_above_hull_meV_per_atom": 51, "magnetic_order": "antiferromagnetic"}, "notes_on_the_results": {"notes": ["Every transition is moved up by 1.11 eV, which makes the least direct gap 1.44 eV, as in HSE06. The band gap in HSE06 is 1.35 eV, and without phonons nothing is absorbed between the two.", "The transition across r²SCAN+rVV10's least direct gap is weak: its Kane energy 2|p|²/m is 0.15 eV, as a mean over polarisations. No transition at that point up to 3.0 eV higher has a mean Kane energy of 1 eV. But absorption is strong just above that gap, so the transition across the least direct gap doesn't describe the edge.", "Up to 8 eV, the mean ε₂, smoothed by 0.1 eV, has peaks of 13 at 1.6 eV and 8.0 at 3.4 eV.", "Light of 589 nm lies above the direct gap, so the index there is the real part of a complex one, which we haven't tested and which can change fast with the wavelength. The mean index doesn't rise from 656 nm to 486, where it is 2.88 and 2.73, so it has no Abbe number.", "Sunlight (AM1.5G) offers 34.7 mA/cm² above the band gap of 1.35 eV, of which a film 500 nm thick on a mirror, with no reflection at its front, absorbs 31.1 by direct transitions. With only the radiative loss of a perfect absorber with that gap, a film's efficiency would be 30.1%. That is as uncertain as the absorption near the edge.", "The shift exceeds the gap that it corrects, so the strength of the absorption near the edge is uncertain. Where that absorption is strong, the index is uncertain too, even at long wavelengths. In a magnet one shift for all transitions is crude, and those within an ion's own shell, which colour many such crystals, are missing. Local fields would lower the index and the absorption most for light polarised perpendicular to its chains."]}, "run_times": {"this_property": ["HSE06 single point with band energies (22 atoms, 24 k-points, bands at 8 k-points, spin-polarised): 89 s on 16 vCPUs (Intel Xeon).", "r²SCAN+rVV10 single point with independent-particle optics (22 atoms, 280 k-points, 140-point k-mesh for the optics, 200 bands, k·p interpolation between the k-points, spin-polarised): 6.2 min on 16 vCPUs (Intel Xeon).", "r²SCAN+rVV10 single point with independent-particle optics (22 atoms, 280 k-points, 1 k-point for the optics, 47 empty bands, spin-polarised): 5.3 min on 16 vCPUs (Intel Xeon).", "Together these used 3.5 vCPU-hours."]}}